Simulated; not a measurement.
{"formula": "Ca3Al3NbSi2O14", "space_group": "P321", "property": "band gap under pressure", "method": {"name": "r²SCAN, from cells of slightly less and more volume with the shape and atoms relaxed, at 0 K", "program": "dft", "known_error": "In our tests of r²SCAN on nine mostly stiff crystals without moments, the gap's dE/d ln V was on average 1.0 eV from the measured one and its dE/dP 7 meV per GPa, though a soft crystal's error per GPa can be many times that."}, "notes": ["The remaining notes are on the crystal's structure and ground state.", "In a wide-gap oxide of Ti, V, Nb, Ta, Mo or W, the gap in r²SCAN is typically 0 to 15% below the measured edge of absorption, by our tests."], "values": {"gap_slope_with_pressure_meV_per_GPa": 14.2, "gap_slope_with_log_volume_eV": -1.58, "least_direct_gap_slope_with_log_volume_eV": -1.26, "hydrostatic_bulk_modulus_GPa": 111}, "structure": {"cell": {"a": 8.01, "c": 4.912}, "sites": [["Ca", "3e", 0.4232, 0, 0], ["Al", "3f", 0.7435, 0, 0.5], ["Nb", "1a", 0, 0, 0], ["Si", "2d", "1/3", "2/3", 0.4558], ["O", "2d", "1/3", "2/3", 0.7812], ["O", "6g", 0.0904, 0.2269, 0.7579], ["O", "6g", 0.155, 0.6835, 0.3197]], "relaxed_in": "r²SCAN", "starting_structure": "a calculated one from the Materials Cloud three-dimensional crystals database, as copied in the data set Massive Atomic Diversity"}, "ground_state": {"method": "r²SCAN", "program": "dft", "energy_above_hull_meV_per_atom": 17, "band_gap_eV": 4.47, "magnetic_order": "none"}, "notes_on_the_results": {"notes": ["With 2% less and more volume (steps of 0.02 in ln V), and the shape and atoms relaxed, the pressure changes by +2.31 and −2.13 GPa, which is a bulk modulus of 111 GPa. Each 1% of volume changes a by 0.40% and c by 0.19%.", "The r²SCAN gap changes by +31 meV when squeezed and by −32 meV when stretched, so dE/d ln V is −1.58 eV and dE/dP is 14.2 meV per GPa.", "The least direct gap changes by +22 meV when squeezed and by −28 meV when stretched, so its dE/d ln V is −1.26 eV and its dE/dP is 11.3 meV per GPa."]}, "run_times": {"this_property": ["r²SCAN relaxation in a fixed cell, 5 runs (23 atoms, 180 k-points): from 17 s (2 steps) to 48 s (6 steps) on 16 vCPUs (AMD EPYC), summing to 2.6 min.", "r²SCAN single point with band energies, 3 runs (23 atoms, 36 k-points, bands at 16 k-points): 19 to 20 s each on 4 vCPUs (Intel Xeon), summing to 58 s.", "Together these used 45 vCPU-minutes."]}}